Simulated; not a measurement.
{"subject": "Segregation of S in place of Al to the metastable form of the coincidence interface of RuAl(110) with O-terminated α-quartz SiO2(0001)", "series": ["Guests in place of Al at the metastable form of the coincidence interface of RuAl(110) with O-terminated α-quartz SiO2(0001), in which the guest changes", "S in place of Al at the interfaces of RuAl (CsCl type), in which the other material or the faces that meet changes"], "method": "Plane-wave PAW r²SCAN, at a cutoff of 540 eV, with no spin–orbit coupling, zero-point energy or entropy. The periodic cell has 234 sites and one guest for every 1.26 nm² of the interface, 8.4 Å from its images. Its size is fixed, and its second interface, whose atoms are held, is 13.8 Å away across the RuAl. The learned potential PET-MAD proposed forms at the interface from 73 starts. r²SCAN relaxed 6 of those forms, mostly the likeliest to be lowest. The perfect crystal, in a cell of 128 sites, was searched likewise. Throughout, the perfect crystal included, the guest replaces one Al atom. It may prefer another sort of site, which isn't compared here. A guest beside a vacancy wasn't tried, and a large one may lie lower there. Nor was it tried on the sites of the SiO2 or inside that, where it may lie lower. Relaxations ran to 0.015 eV/Å, looser than the program's default, on 3 k-points with a Gaussian smearing of 0.25 eV. Each energy is a single point on 19 k-points, at a smearing of 0.15 eV, with a search for lower electronic states, extrapolated to no smearing. In those the program solves a few k-points and interpolates to the rest, which isn't its default, and the search's trials take a coarser mesh. The other cells' meshes are about as dense. The other methods are such single points on r²SCAN's lowest structures, scaled to their own volume of RuAl: PBEsol (510 eV, lengths × 0.9975) and RPBE (510 eV, lengths × 1.0131). Neighbours are an element's atoms up to 1.25 times as far as its nearest. A segregation energy is a form's energy less that of the guest's lowest form in the perfect crystal, so a negative one means that the interface binds it. Whether the guest would dissolve or precipitate isn't tested.", "known_errors": "In our tests on 6 cases at interfaces, twice the area moved the lowest segregation energy by 0.04 eV on average (8% of the mean size, and at most 0.11 eV), and the change in the work of separation by 0.07 eV on average (8% of the mean size, and at most 0.18 eV). Harder searches on other potentials found a form over 0.05 eV lower, in the bulk or at the interface, in none of 20 random cases, and on the faces in 4 of 20. None of those tests had a compound wire or SiO2. ", "lab_check": "Too few measurements could be compared to pass or fail our segregation energies at interfaces. Against the only one, a loosely measured enthalpy at Al's interface with Al₂O₃, r²SCAN bound the guest too weakly, by 57% of the measured size.", "clean_interface": {"method": "r²SCAN", "surface_cells_of_wire_and_partner": [10, 6], "angle_between_their_shortest_lattice_vectors_deg": 0.0, "wire_strain_percent": 0, "partner_principal_strains_percent": [1.1, -1.0], "wire_thickness_A": 13.8, "partner_thickness_A": 10.8, "wire_atoms_in_a_full_layer": 20, "wire_atoms_added_at_the_interface": 12, "wires_outer_layers": [{"atoms": 12, "spacing_from_the_partners_first_layer_A": 1.1}], "pairs_across_the_interface": {"Al-O": {"shortest_A": 1.73, "within_2.24_A": {"pairs_per_nm2": 11.9, "mean_A": 1.87}}, "Al-Si": {"shortest_A": 2.62, "within_2.78_A": {"pairs_per_nm2": 0.8, "mean_A": 2.62}}, "Ru-O": {"shortest_A": 2.02, "within_2.54_A": {"pairs_per_nm2": 5.6, "mean_A": 2.19}}, "Ru-Si": {"shortest_A": 2.67, "within_3.08_A": {"pairs_per_nm2": 1.6, "mean_A": 2.83}}}, "work_of_separation_J_m2": 5.75, "parted_face": "The faces keep the interface's own arrangement or number of atoms, so they aren't both perfect.", "work_of_adhesion_against_a_perfect_face_J_m2": 5.1, "work_of_parting_one_layer_within_the_wire_J_m2": 2.83, "bonds_that_the_partners_bare_face_formed_A": {"O-O": [1.45, 1.61, 1.61, 1.62, 1.62]}, "partner": "Every layer of it has distorted, by 0.16 to 1.11 Å.", "doubts": ["Some of these results are doubtful; see the notes after them."], "found_by": "learned potentials' searches over translations and the number of the wire's formula units, with the lowest forms relaxed in r²SCAN. The orientation and termination were chosen, and the interface was kept sharp.", "antisites": "The clean interface already has Ru on sites of the crystal's Al (0.5 to 2.6 Å from the plane). Sites here are named by their atoms in the clean cell. So a guest or vacancy in such an atom's place is really on the other sublattice, and its binding includes that antisite's removal, while the other element in its place restores the crystal's order.", "notes_on_the_results": {"doubts": ["It has an electronic state 0.21 eV a cell below the one in which it was relaxed."]}}, "doubts": ["Some of these results are doubtful; see the notes after them."], "in_the_perfect_crystal": [{"form": "in place of Al", "r²SCAN": {"site_without_the_guest": {"neighbours": "8 Ru at a mean 2.58 Å and 6 Al at a mean 2.98 Å", "Voronoi_volume_A3": 13.3}, "guest_to_neighbours_A": {"Ru": [2.46, 2.46, 2.46, 2.47, 2.47, 2.47, 2.47, 2.47], "Al": [3.1, 3.1, 3.1, 3.1, 3.1, 3.1]}, "guest_Voronoi_volume_A3": 12.2, "largest_move_of_the_host_A": 0.12, "guest_Bader_charge_e": -0.6}}], "at_the_interface": [{"form": "off its site, 0.9 Å from the plane, with one Al site left empty 1.6 Å away", "such_places_per_nm2": 0.79, "r²SCAN": {"site_without_the_guest": {"neighbours": "2 O at a mean 1.88 Å and 2 Ru at a mean 2.67 Å", "Voronoi_volume_A3": 15.5}, "guest_off_that_site_A": 1.61, "guest_to_neighbours_A": {"Ru": [2.26, 2.26], "Al": [2.52, 2.86, 2.91]}, "guest_Voronoi_volume_A3": 18.3, "largest_move_of_the_host_A": 0.52, "guest_Bader_charge_e": -0.8, "segregation_energy_eV": -1.49}}, {"form": "off its site, 0.9 Å from the plane, with one Al site left empty 3.1 Å away", "such_places_per_nm2": 0.79, "r²SCAN": {"site_without_the_guest": {"neighbours": "2 O at a mean 1.92 Å and 4 Ru at a mean 2.85 Å", "Voronoi_volume_A3": 14.7}, "guest_off_that_site_A": 3.07, "guest_to_neighbours_A": {"Al": [2.29, 2.33, 2.85], "Ru": [2.36, 2.45], "O": [3.05, 3.29, 3.3, 3.33, 3.35, 3.36, 3.45]}, "guest_Voronoi_volume_A3": 17.2, "largest_move_of_the_host_A": 0.6, "guest_Bader_charge_e": -1.18, "segregation_energy_eV": -0.93}}, {"form": "in place of Al, 2.7 Å from the plane", "such_places_per_nm2": 0.79, "r²SCAN": {"site_without_the_guest": {"neighbours": "7 Ru at a mean 2.61 Å, 5 Al at a mean 2.96 Å and 1 O at a mean 3.22 Å", "Voronoi_volume_A3": 15.1}, "guest_to_neighbours_A": {"Ru": [2.3, 2.38, 2.41, 2.48, 2.48, 2.53], "Al": [2.83, 3.02, 3.05, 3.09, 3.15]}, "guest_Voronoi_volume_A3": 14.2, "largest_move_of_the_host_A": 0.18, "guest_Bader_charge_e": -0.65, "segregation_energy_eV": -0.59}}, {"form": "in place of Al, 2.6 Å from the plane (the roomiest site)", "such_places_per_nm2": 0.79, "r²SCAN": {"site_without_the_guest": {"neighbours": "6 Ru at a mean 2.59 Å and 5 Al at a mean 2.98 Å", "Voronoi_volume_A3": 17.2}, "guest_to_neighbours_A": {"Ru": [2.34, 2.34, 2.41, 2.49, 2.5, 2.52], "Al": [2.89, 3.05, 3.05, 3.1, 3.25]}, "guest_Voronoi_volume_A3": 15.7, "largest_move_of_the_host_A": 0.2, "guest_Bader_charge_e": -0.63, "segregation_energy_eV": -0.58}}, {"form": "in place of Al, 2.6 Å from the plane", "such_places_per_nm2": 0.79, "r²SCAN": {"site_without_the_guest": {"neighbours": "7 Ru at a mean 2.58 Å, 7 Al at a mean 3.21 Å and 2 O at a mean 3.58 Å", "Voronoi_volume_A3": 15.0}, "guest_to_neighbours_A": {"Ru": [2.33, 2.34, 2.36, 2.39, 2.42, 2.54, 2.6], "Al": [3.04, 3.06, 3.07, 3.31, 3.49, 3.6, 3.7]}, "guest_Voronoi_volume_A3": 13.2, "largest_move_of_the_host_A": 0.41, "guest_Bader_charge_e": -0.56, "segregation_energy_eV": -0.54}}, {"form": "in place of Al, 3.0 Å from the plane (the tightest site)", "such_places_per_nm2": 0.79, "r²SCAN": {"site_without_the_guest": {"neighbours": "8 Ru at a mean 2.52 Å and 4 Al at a mean 2.95 Å", "Voronoi_volume_A3": 12.6}, "guest_to_neighbours_A": {"Ru": [2.22, 2.25, 2.28, 2.31, 2.39, 2.42, 2.64], "Al": [2.72, 3.1, 3.18, 3.25]}, "guest_Voronoi_volume_A3": 11.3, "largest_move_of_the_host_A": 0.36, "guest_Bader_charge_e": -0.61, "segregation_energy_eV": -0.49}}], "lowest_form": {"segregation_energy_eV": {"r²SCAN": -1.49, "PBEsol": -0.96, "RPBE": -1.66}, "agreement": "The methods agree on the sign. In r²SCAN, PBEsol and RPBE the interface binds the guest. They span 0.70 eV, or 42% of the largest."}, "cohesion": {"method": "The cell is parted between its two materials by 13 Å of vacuum, with a dipole correction, and relaxed. The change in the work of separation is the guest's energy on the faces less that in its lowest form at the interface (Rice and Wang's measure), so a positive one strengthens it and a negative one embrittles it. This is ideal brittle parting, with no plasticity, and it matters only as far as the guest gathers there. r²SCAN relaxed 4 of the potential's forms on the faces. The two materials stay joined at the cell's second interface.", "lab_check": "This sort missed its lab check, of the sign of a guest's effect on adhesion. With the guest in the lowest form that counted on either face, r²SCAN (in some cases r²SCAN+rVV10) had the right sign in 12 of 13 cases where it lowers a measured adhesion, and in 6 of 11 where it raises one (3 of 11 before we found values on oxides' faces unsound, and stopped counting them). With the guest kept on the wire's face those were 9 of 13 and 9 of 11. Most of the measurements are loose, and a bare face can be far more reactive than a real one.", "doubts": ["The bare oxygen-rich face is far more reactive than a real one, and the lowest way of pairing its oxygens wasn't searched for.", "Some of these results are doubtful; see the notes after them."], "with_the_guest_on_the_face_of_the_wire": {"form": "in place of Al, 0.3 Å beneath the outermost plane of the face of RuAl, though open to the vacuum", "r²SCAN": {"site_without_the_guest": {"neighbours": "2 Ru at a mean 2.38 Å and 3 Al at a mean 2.93 Å"}, "guest_off_that_site_A": 0.6, "guest_to_neighbours_A": {"Ru": [2.28, 2.33], "Al": [2.39]}, "largest_move_of_the_host_A": 0.15, "guest_Bader_charge_e": -0.87, "change_in_work_function_eV": 0.07, "segregation_energy_eV": -2.67}, "change_in_work_of_separation_eV_per_guest": {"r²SCAN": -1.18, "PBEsol": -1.32, "RPBE": -1.05}, "at_this_coverage": {"r²SCAN": {"J_m2": -0.15, "percent_of_the_clean_work": -2.6}}, "agreement": "The methods agree on the sign. In r²SCAN, PBEsol and RPBE it lowers the work of this parting, which may not be the easiest. They span 0.27 eV, or 20% of the largest."}, "with_the_guest_on_the_face_of_the_other_material": "No value is given. That parting may be the easier one.", "notes_on_the_results": {"doubts": ["In r²SCAN, PBEsol and RPBE, on the faces, the cell without the guest is magnetic, and the guest can change its moments.", "The clean RuAl parts more easily within itself, so this isn't where the joint would break, and its own atoms may also gain by staying on the other face.", "So its faces are metastable, and the value of a guest that disturbs them is unsure by up to about 2.1 eV."]}}, "structure": {"about": "The lowest form at the interface, relaxed in r²SCAN, in Å, from the guest outwards. The interface is normal to z.", "cell": [[0.0, 8.436, 0.0], [-14.914, 0.0, 0.0], [-0.378, -0.368, 24.604]], "atoms": "S 0.00 0.00 0.00; Ru -1.43 0.47 -1.68; Ru 1.49 0.41 -1.65; Al 0.03 -1.82 -1.73; Al 2.81 -0.02 0.52; Al -2.86 0.35 0.42; Al 0.05 2.62 -1.82; O 0.38 -0.71 3.09; O 2.45 1.03 1.86; O 2.44 -1.67 1.36; O 0.11 -2.84 1.62; O -0.48 3.02 1.26; Si 1.15 -1.95 2.42; O -2.64 1.54 1.63; O -3.09 -1.14 1.37; Si -1.52 2.45 2.33; Al -2.92 -1.62 -1.83; Al 0.05 0.47 -3.87; Al 3.03 -1.67 -1.85; O -0.74 1.64 3.51; Al 0.02 -4.02 0.36; Si -0.12 0.35 4.20; Al 2.98 2.48 -1.69; Al -3.02 2.51 -1.71; Ru -1.42 -1.64 -3.85; Ru 1.64 -3.80 -1.60; Ru 1.52 -1.65 -3.84; Ru -1.57 -3.80 -1.72; Si 3.00 2.29 2.66; Ru -4.45 0.41 -1.62; Al 3.32 -3.31 0.76; Ru 4.48 0.44 -1.57; Ru -1.47 2.55 -3.84; Ru 1.56 2.54 -3.83; Al -2.94 0.45 -3.87; O 1.88 -2.75 3.62; Al 3.05 0.45 -3.87; Si -3.90 -1.80 2.60; O 3.33 3.48 1.59; O 1.99 3.03 3.69; Ru -4.99 -1.54 0.15; O 1.16 0.75 5.11; O -2.35 3.64 3.08; Ru 4.74 2.49 0.30; Al 0.05 -3.78 -3.80; O -2.97 -2.36 3.79; O -1.21 -0.29 5.23; O 4.57 -0.90 3.41; O 4.27 1.76 3.57; O 4.84 -2.93 1.72; O -4.73 -3.01 1.89; O -4.93 -0.73 3.25; Ru -4.34 -3.73 -1.75; Al -5.95 1.21 0.26; Ru 6.05 0.51 0.39; Ru 4.44 -3.83 -1.67; Ru -4.38 -1.65 -3.94; Ru -1.43 0.46 -5.97; Ru 4.52 -1.68 -3.84; Al -2.91 -3.76 -3.94; Ru 1.55 0.46 -5.96; Al 0.06 -1.65 -5.96; Al 3.00 -3.77 -3.91; O -5.38 2.81 1.41; Si -2.53 -3.82 4.34; Al 5.88 -1.67 -1.73; O -1.13 -3.63 5.12; Ru -4.41 2.56 -3.84; O -3.71 0.60 5.17; Al -4.79 -4.20 0.58; Si 4.65 0.40 4.37; Ru 4.54 2.57 -3.77; Si 2.25 -4.03 4.50; Al 0.04 2.56 -5.92; Al -5.90 -1.65 -2.06; Si 5.61 -1.88 2.67; Si -2.54 -0.01 6.10; Si 2.17 0.25 6.24; O 3.65 0.10 5.61; Ru -5.93 2.68 -1.77; Si -5.12 0.36 4.43; O 6.54 -0.97 1.70; Al -2.90 -1.65 -5.99; Al 6.17 2.53 -1.72; Al 3.04 -1.66 -5.96; O -5.63 1.77 3.84; Al -5.89 0.44 -3.89; Al 5.99 0.45 -3.86; Al -2.91 2.56 -5.99; Al 3.06 2.56 -5.92; O 1.66 -1.15 6.87; Ru 6.06 -3.85 0.15; Ru -1.42 -3.76 -5.98; Ru 1.53 -3.77 -5.97; O 1.38 -4.10 5.84; O 3.81 -3.87 4.91; Si -6.45 2.35 2.58; O -7.11 1.20 1.65; Ru -4.42 0.47 -5.98; Ru -7.30 -1.67 0.16; O -0.57 2.95 6.87; Si -0.16 -4.04 6.32; Ru 4.54 0.45 -5.96; O -3.02 -1.40 6.78; O -3.67 4.05 5.35; Ru 7.47 0.41 -1.74; O -2.29 1.04 7.31; O 2.22 1.34 7.43; O 6.17 0.53 4.92; Al -5.87 -3.75 -3.95; O 6.59 -2.60 3.75; O -0.21 -2.95 7.51; Al 6.01 -3.78 -3.88; Al 0.07 0.46 -8.09; Si 0.77 -1.80 8.06; O -6.23 -0.17 5.46; Ru -4.40 -3.76 -6.02; Ru -1.43 -1.65 -8.08; Ru 1.56 -1.65 -8.07; Ru 4.53 -3.76 -5.98; Ru -7.35 -3.73 -1.71; Si -1.53 2.29 7.97; Ru 1.55 2.57 -8.01; Ru 7.47 -1.66 -3.89; Ru -1.42 2.57 -8.07; Al -5.93 -1.65 -6.01; Al -2.94 0.47 -8.08; Al 3.08 0.46 -8.07; Al 6.02 -1.66 -5.98; O 4.28 2.93 6.94; Ru -7.38 2.55 -3.83; Al -5.89 2.57 -5.95; O -0.18 -0.70 8.76; O -6.21 -3.71 4.99; O -7.48 3.47 3.08; Al 5.99 2.56 -5.96; Si 4.81 -4.22 6.13; Al 0.06 -3.75 -8.09; Si -5.10 -4.19 6.08; Si 3.26 2.39 8.07; Si -4.03 -1.96 7.90; O 4.85 -2.96 7.15; O 6.26 3.90 5.49; O -5.53 2.87 6.81; O -5.01 -3.04 7.21; Si 7.24 -3.95 4.34; Ru -4.39 -1.65 -8.09; Al -2.89 -3.76 -8.13; Al 3.04 -3.75 -8.09; Ru 4.56 -1.65 -8.09; Si 7.22 0.11 6.08; O -0.64 1.81 9.24; O -2.55 3.39 8.54; Ru -4.43 2.58 -8.09; Ru 4.54 2.58 -8.06; Ru 7.51 0.47 -5.97; O 1.76 -2.37 9.20; O 6.79 -1.26 6.82; O 2.38 3.59 8.70; O 4.88 -0.67 8.51; O -4.91 -0.76 8.52; Si -0.32 0.39 9.92; Si 5.77 -1.87 7.90; O -3.22 -2.62 9.12; Al -5.88 0.45 -8.11; Al 6.01 0.47 -8.10; Al 0.01 -1.60 -10.11; O 4.07 1.70 9.27; O 7.27 1.33 7.14; Ru 7.51 -3.78 -5.97; Ru -1.47 0.49 -10.20; Ru 1.62 0.44 -10.19; Al 0.12 2.55 -10.10; Si -6.61 2.31 7.89; Al -5.93 -3.73 -8.10; Al -2.89 -1.65 -10.19; Al 3.12 -1.64 -10.13; Si 2.25 -3.74 9.86; Al 6.05 -3.76 -8.10; Al 2.96 2.63 -10.07; Si 4.64 0.28 9.79; Al -2.98 2.60 -10.14; Si -2.72 -4.00 9.76; O 0.97 0.46 10.93; O -5.94 1.51 9.11; Ru 1.52 -3.69 -10.25; Ru -1.37 -3.79 -10.28; Si -5.24 0.21 9.75; O -1.47 0.00 11.03; Ru 7.50 -1.63 -8.10; Ru -4.37 0.45 -10.29; Ru 4.53 0.55 -10.34; O -1.38 -3.64 10.62; O 3.54 -0.45 10.75; Ru 7.55 2.56 -8.06; O -3.97 0.77 10.61; O 6.55 -2.56 9.13; Ru -4.43 -3.74 -10.21; Ru 4.56 -3.78 -10.22; O -7.38 3.58 8.52; Al -5.91 -1.64 -10.14; O 1.20 -4.22 11.05; O 3.56 -3.60 10.79; Al 6.04 -1.65 -10.24; Al -5.90 2.58 -10.23; Al 0.12 0.43 -12.08; Al 6.14 2.61 -10.08; O -3.78 3.84 10.84; O 5.94 0.56 10.71; Ru 1.53 -1.74 -12.09; Al 2.49 0.09 12.11; Ru -1.39 2.56 -12.09; Ru -1.34 -1.66 -12.28; Al -3.20 0.01 12.09; O -6.14 -0.56 10.90; Ru 1.55 2.59 -12.18; Ru 7.52 0.46 -10.21; Si 7.14 -3.92 9.77; Al -0.38 -4.18 12.05; O 6.10 3.74 10.75; Al -2.98 -3.58 -12.13; Ru 4.55 2.45 -12.00; Ru 4.03 -1.99 12.30; O -6.56 -3.49 10.78; Ru -4.48 -1.55 -12.22; Al 3.14 -3.87 -12.21; Ru -4.57 2.20 12.23; Ru 7.54 -3.74 -10.26; Al -5.95 0.76 -12.17; Al 6.17 0.20 -12.25; Al 6.02 -3.57 -12.26; Al -5.88 -4.00 -12.25; Ru 6.85 2.22 12.21; Ru -7.51 -2.06 12.27"}, "notes_on_the_results": {"doubts": ["The clean interface is only metastable. ", "In r²SCAN, at the interface, the final single point has forces of up to 0.41 eV/Å, so the form may lie somewhat lower.", "In r²SCAN and RPBE, at the interface, the cell without the guest is magnetic, which may be an artefact."]}, "run_times": ["relaxations with the learned potential PET-MAD, which propose the guest's sites, 3 runs (128 to 234 atoms): 39 to 1,068 s each on 16 vCPUs (AMD EPYC, Intel Xeon).", "r²SCAN relaxation, 2 runs (128 atoms): 159 to 183 s each on 8 vCPUs (AMD EPYC).", "r²SCAN single point, with a search for lower electronic states, in the DFT code (128 atoms): 33 s on one H100.", "r²SCAN single point, with a search for lower electronic states, in the DFT code (128 atoms): 630 s on 16 vCPUs (Intel Xeon).", "PBEsol stresses of the perfect crystal, for its lattice, in the DFT code (2 atoms): 5 s on 16 vCPUs (AMD EPYC).", "PBEsol single point, with a search for lower electronic states, in the DFT code (128 atoms): 134 s on 16 vCPUs (AMD EPYC).", "PBEsol single point, with a search for lower electronic states, in the DFT code, 6 runs (128 to 234 atoms): 25 to 162 s each on one H200.", "RPBE stresses of the perfect crystal, for its lattice, in the DFT code (2 atoms): 5 s on 16 vCPUs (AMD EPYC).", "RPBE single point, with a search for lower electronic states, in the DFT code (128 atoms): 210 s on 16 vCPUs (AMD EPYC).", "RPBE single point, with a search for lower electronic states, in the DFT code, 6 runs (128 to 234 atoms): 24 to 157 s each on one H200.", "r²SCAN relaxation, 10 runs (234 atoms): 319 to 1,539 s each on 16 vCPUs (AMD EPYC, Intel Xeon).", "r²SCAN single point, with a search for lower electronic states, in the DFT code, 11 runs (234 atoms): 145 to 329 s each on one H200.", "r²SCAN relaxation, 6 runs (234 atoms): 46 to 61 s each on one H200."]}